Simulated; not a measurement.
{"formula": "AuSn", "space_group": "P2_1/m", "property": "surface energy and work function", "of": {"face": "(1 0 0)", "termination": "Sn, with Au at 0.55 Å beneath it as cut"}, "method": {"name": "r²SCAN on a slab", "program": "dft", "known_error": "In our r²SCAN tests, work functions were 0.2 eV too low on average and up to 0.7 (37 faces of 16 crystals), and five elements' mean surface energies within 21% of measurement; compounds' are untested."}, "notes": ["The surface stress is rough: in our test on one face of a metal, it went from 0.8 to 1.9 N/m with the mesh and the thickness.", "The cut breaks 18.9 Au–Sn (2.87 Å) bonds per nm², for the two new faces together.", "The slab is bare and stoichiometric. A learned potential (PET-OMat) chose its cut and starting positions, from which r²SCAN relaxed it. A reconstruction may have been missed, and no other thickness was tried.", "The values leave out spin–orbit coupling."], "structure": {"cell": {"a": 4.292, "b": 3.77, "c": 5.617, "beta": 103.13}, "sites": [["Au", "2e", 0.1748, 0.25, 0.2002], ["Sn", "2e", 0.3073, 0.25, 0.7134]], "relaxed_in": "r²SCAN", "starting_structure": "a calculated one from the Alexandria database", "slab": {"atoms": 16, "thickness_A": 16.7, "surface_cell": {"a": 3.77, "b": 5.62, "gamma": 90.0}}}, "values": {"surface_energy_J_per_m2": 0.61, "work_function_eV": 4.43, "tensile_surface_stress_averaged_over_directions_N_per_m": 1.1, "outer_atoms_move_out_from_slab_middle_A": {"Sn": -0.02}}, "ground_state": {"method": "r²SCAN", "program": "dft", "energy_above_hull_meV_per_atom": 34, "magnetic_order": "none"}, "notes_on_the_results": {"notes": ["Another cut of this face gives 0.69 J/m².", "The remaining notes are on the crystal's structure and ground state.", "The crystal lies 34 meV per atom above another structure of this formula, a measured one (COD 1510301) in space group P6_3/mmc."]}, "run_times": {"this_property": ["The learned potential PET-OMat, first guess at the structure, which DFT may not use (4 atoms): 13 s on 4 vCPUs (AMD EPYC).", "The learned potential PET-OMat, screening and relaxations of candidate slabs, 3 runs (at most 112 atoms): from 32 s (1 face) to 1.8 min (13 faces) on 16 vCPUs, summing to 3.4 min.", "r²SCAN relaxation in a fixed cell, 4 runs (cell with vacuum): from 17 s (16 atoms, 70 k-points, 4 steps) to 89 s (24 atoms, 49 k-points, 5 steps) on 16 vCPUs, summing to 2.7 min.", "r²SCAN single point, 7 runs: from 12 s (12 atoms, 195 k-points, cell with vacuum) to 85 s (24 atoms, 100 k-points, cell with vacuum) on 16 vCPUs, summing to 4.0 min.", "Together these used 2.7 vCPU-hours.", "These runs were for 4 cuts of its faces together."]}}